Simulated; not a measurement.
{"formula": "Li2IrO3", "space_group": "C2/m", "property": "the elastic constants, and the bulk, shear and Young's moduli", "method": {"name": "small strains, starting from the crystal as relaxed in revPBE+D3", "program": "our DFT code", "run_in": "revPBE+D3", "as_run": ["Our DFT code strained the relaxed crystal, in revPBE+D3."], "in_general": "The cell is strained slightly along each independent direction, its atoms are relaxed, and the elastic constants are read from the stresses, in the ground state's own method and magnetic order. The moduli are Hill's means for a dense polycrystal at 0 K. They say how a perfect crystal gives at first, and nothing of when it yields or breaks. Our DFT code, VASP or ABINIT gives the forces and stresses, and our own scripts fit the constants to them. Outside our DFT code they also relax the atoms, and they correct VASP's stress for its cutoff.", "caveats": ["The ground state's runs didn't search the filling of the open d or f shell, so a state of lower energy, perhaps with a gap, may have been missed."]}, "notes": ["Our DFT code strained the relaxed crystal, in revPBE+D3."], "caution": "Some of these results are doubtful; see the notes after them.", "values": {"bulk_modulus_in_GPa": null, "shear_modulus_in_GPa": null, "Young's_modulus_in_GPa": null}, "structure": {"cell": {"a": 4.938, "b": 8.934, "c": 5.057, "beta": 108.78}, "sites": [["Li", "2a", 0, 0, 0], ["Li", "2d", 0, 0.5, 0.5], ["Li", "4g", 0, 0.3409, 0], ["Ir", "4h", 0, 0.1703, 0.5], ["O", "4i", 0.2322, 0, 0.7303], ["O", "8j", 0.2492, 0.1672, 0.2523]], "relaxed_in": "revPBE+D3", "starting_structure": "a calculated one from the Open Quantum Materials Database"}, "notes_on_the_results": {"notes": ["Stiffness: a strain of about 2% moves atoms by up to 0.13 Å, which gains up to 16 meV per atom, so the crystal is unstable or nearly so, and there are no reliable elastic constants.", "A linear fit to the stresses all the same gives, in GPa, C₁₁ = 222, C₁₂ = 107, C₁₃ = 70.8, C₂₂ = 207, C₂₃ = 75.8, C₃₃ = 203, C₄₄ = 51.3, C₅₅ = 63.4, C₆₆ = −116, C₁₅ = −9.3, C₂₅ = 3.2, C₃₅ = −2.7, C₄₆ = −22.5 (atoms relaxed under strains of about 2%, x along a and y in the plane of a and b). By those the crystal would be mechanically unstable. These numbers may be far off, and don't count as results."]}, "run_times": {"this_calculation": ["Our DFT code, revPBE+D3 relaxation in a fixed cell for the elastic constants, 10 runs (24 atoms, 704 k-points, spin-polarised): from 79 s (6 steps) to 9.6 min (10 steps) on 16 vCPUs, summing to 42 min.", "Our DFT code, revPBE+D3 relaxation in a fixed cell for the elastic constants, unconverged (24 atoms, 704 k-points, spin-polarised, 26 steps): 15 min on 16 vCPUs (AMD EPYC).", "Our DFT code, revPBE+D3 single point for the elastic constants, 2 runs (24 atoms, 704 k-points, spin-polarised): 37 to 64 s each on 16 vCPUs.", "Together these used 16 vCPU-hours."]}}